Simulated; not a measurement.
{"formula": "Rb2HgF6", "space_group": "Fm-3m", "property": "band gap", "method": {"name": "HSE06, without phonons or spin–orbit coupling, but for the values that name the coupling", "program": "dft", "known_error": "We have no test on such magnets, and in our tests on 44 magnetic insulators of 3d metals HSE06 missed the measured gap by 0.7 eV on average."}, "notes": ["Whether the gap is direct is judged in the zone of the magnetic cell, which is twice as large as the crystal's primitive cell and folds its bands.", "That is with the moments along c, and is only an estimate, since a magnet's band edges may be other states in the two methods.", "The remaining notes are on the crystal's structure and ground state.", "r²SCAN can choose the wrong magnetic order, or give one to a crystal that really has none."], "structure": {"cell": {"a": 8.693}, "sites": [["Rb", "8c", 0.25, 0.25, 0.25], ["Hg", "4a", 0, 0, 0], ["F", "24e", 0.2384, 0, 0]], "relaxed_in": "r²SCAN", "starting_structure": "a calculated one, made by putting other elements into a structure from the Materials Project or the Crystallography Open Database and relaxing it with the learned potential PET-OMat"}, "values": {"band_gap_eV": 2.42, "gap_type": "indirect", "least_direct_gap_eV": 2.5, "band_gap_with_spin_orbit_eV": 2.39, "sizes_of_the_largest_moments_within_atomic_spheres_μB": {"Hg": 0.59, "F": 0.24}}, "ground_state": {"method": "r²SCAN", "program": "dft", "energy_above_hull_meV_per_atom": 22, "band_gap_eV": 1.08, "band_gap_with_spin_orbit_eV": 1.05, "magnetic_order": "antiferromagnetic"}, "notes_on_the_results": {"notes": ["The gap with spin–orbit coupling is HSE06's, less the 0.03 eV that the coupling takes from the gap in r²SCAN on this structure.", "The remaining notes are on the crystal's structure and ground state.", "The crystal lies 22 meV per atom above another structure of this formula, one from OQMD in space group P-3m1."]}, "run_times": {"this_property": ["HSE06 single point with band energies (18 atoms, 32 k-points, bands at 1 k-point, spin-polarised): 54 s on 16 vCPUs (Intel Xeon)."]}}